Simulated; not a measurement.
{"material": "GaN with Mg on 25% of the cation sites and Hf on 25% of the cation sites, stress-free", "wanted": "its permittivity, stiffness and piezoelectric constants", "series": ["GaN with 12 Mg on cation sites and 12 X on cation sites, in a cell of 48 formula units, stress-free: the element X changes", "GaN with n Mg on cation sites and n Hf on cation sites, in a cell of 48 formula units, stress-free: the number n changes", "GaN with 12 X on cation sites and 12 Hf on cation sites, in a cell of 48 formula units, stress-free: the element X changes"], "method": "Plane-wave PAW DFT in our DFT code, at 0 K, in a neutral periodic cell of 48 formula units, Ga24Mg12Hf12N48, with a smooth cutoff centred at 570 eV (510 in HSE06). Structures were searched with the learned potential PET-MAD, and relaxed on the forces of r²SCAN+rVV10. The cations are in one fixed quasi-random arrangement. The cell's a and c are relaxed, and it keeps its hexagonal shape. Values in r²SCAN, PBEsol, LDA and HSE06 are each relaxed again in that functional, on its own lattice. Gaps are between the last filled and the first empty level on four k-points that include Γ, after a search for lower electronic states. Optical permittivities and Born charges are by perturbation theory, on k-points that our DFT code refines. The ions' harmonic response, the stiffness and the Berry phases are by finite differences on a shifted 2×2×2 k-mesh, and in HSE06 on those four points.", "definitions": "Permittivities are relative and at fixed strain, stiffnesses are at fixed field, and piezoelectric constants are the proper ones. All are those of one domain, with no part from moving walls, hopping defects or a change of phase. Axis 3 is c, from a cation to the anion that it bonds along c, and the tensors are averaged about it. d33f = e33/C33 and e31f = e31 − e33·C13/C33 are a clamped film's, kt² = e33²/(e33² + ε₀·ε33·C33), and the sound speed is the longitudinal one at open circuit. The effective polar frequency is that at which one vibration with all the Born charges' strength would give the ions' part of the permittivity. The shifts are means along axis 3, for a field or a strain along it, and linearity is tested only there. Coordinations are Hoppe's effective ones.", "known_errors": ["Mean errors of r²SCAN+rVV10 against measurements at room temperature, with marks that were set beforehand: undoped wurtzites' stiffness, 5% on 15 values (mark 10%); undoped wurtzites' piezoelectric constants, 17% on 6 values (mark 20%); undoped wurtzites' static permittivity, 8% on 5 values (mark 15%); d33 in wurtzite alloys other than AlScN, 57% on 4 values (mark 30%), which misses; their gain in d33, 37% on 6 changes with doping (mark 50%); wurtzites' optical permittivity, 12% on 11 values (mark 10%) and 37% on 5 changes with doping (mark 50%), which misses.", "For GaN alone, the sizes were off by these amounts: static permittivity +0 to +1% (2 values); stiffness −2 to +5% (5 values); optical permittivity +1% (1 value).", "Most alloys' measured values are films' or resonators', and laboratories differ by up to about half, so that error may not all be the method's. Strained films, GaN's piezoelectric constants and hosts other than AlN, GaN and ZnO weren't checked against measurements.", "Against denser k-meshes, in three alloys, the semilocal permittivities, stiffnesses and e33 moved by 0.2% at most, and the shears' e by under 2%.", "In 8 polar cells VASP, along our DFT code's patterns of shifts, differed on average by 12.6% in the ions' part of ε33, 1.2% in e33 and 0.3% in C33.", "In 12 nitride alloys, the standard deviation between two or three quasi-random arrangements was 0 to 8% in e33, 1 to 12% in d33f and 0 to 5% in ε33."], "phases": {"wurtzite": {"static_permittivity_33": {"r²SCAN+rVV10": 13.76, "r²SCAN": 13.45, "PBEsol": 14.45, "LDA": 14.44, "HSE06": 13.68}, "static_permittivity_11": {"r²SCAN+rVV10": 10.22, "r²SCAN": 10.27, "PBEsol": 10.88, "LDA": 10.61, "HSE06": 10.02}, "optical_permittivity_33": {"r²SCAN+rVV10": 5.79, "r²SCAN": 5.76, "PBEsol": 6.37, "LDA": 6.28, "HSE06": 5.44}, "optical_permittivity_11": {"r²SCAN+rVV10": 5.57, "r²SCAN": 5.54, "PBEsol": 6.09, "LDA": 6.02, "HSE06": 5.24}, "e33_C_per_m2": {"r²SCAN+rVV10": 2.53, "r²SCAN": 2.31, "PBEsol": 2.47, "LDA": 2.68, "HSE06": 2.51}, "e31_C_per_m2": {"r²SCAN+rVV10": -0.51, "r²SCAN": -0.47, "PBEsol": -0.49, "LDA": -0.53, "HSE06": -0.47}, "e15_C_per_m2": {"r²SCAN+rVV10": -0.26, "r²SCAN": -0.23, "PBEsol": -0.26, "LDA": -0.28, "HSE06": -0.23}, "d33_pm_per_V": {"r²SCAN+rVV10": 26.6, "r²SCAN": 22.5, "PBEsol": 28.5, "LDA": 31.3, "HSE06": 25.8}, "d31_pm_per_V": {"r²SCAN+rVV10": -9.2, "r²SCAN": -7.8, "PBEsol": -9.9, "LDA": -10.9, "HSE06": -8.7}, "d15_pm_per_V": {"r²SCAN+rVV10": -3.3, "r²SCAN": -3.0, "PBEsol": -3.6, "LDA": -3.8, "HSE06": -2.9}, "d33f_pm_per_V": {"r²SCAN+rVV10": 14.38, "r²SCAN": 12.84, "PBEsol": 15.17, "LDA": 15.89, "HSE06": 14.48}, "e31f_C_per_m2": {"r²SCAN+rVV10": -2.18, "r²SCAN": -1.9, "PBEsol": -2.16, "LDA": -2.43, "HSE06": -2.11}, "thickness_coupling_kt2_percent": {"r²SCAN+rVV10": 23.0, "r²SCAN": 20.0, "PBEsol": 22.7, "LDA": 25.0, "HSE06": 23.1}, "C33_GPa": {"r²SCAN+rVV10": 176, "r²SCAN": 180, "PBEsol": 163, "LDA": 169, "HSE06": 174}, "C11_GPa": {"r²SCAN+rVV10": 260, "r²SCAN": 259, "PBEsol": 245, "LDA": 260, "HSE06": 261}, "C12_GPa": {"r²SCAN+rVV10": 130, "r²SCAN": 125, "PBEsol": 123, "LDA": 133, "HSE06": 126}, "C13_GPa": {"r²SCAN+rVV10": 116, "r²SCAN": 112, "PBEsol": 110, "LDA": 120, "HSE06": 113}, "C44_GPa": {"r²SCAN+rVV10": 77, "r²SCAN": 77, "PBEsol": 71, "LDA": 74, "HSE06": 80}, "sound_speed_along_c_km_per_s": {"r²SCAN+rVV10": 5.87, "r²SCAN": 5.86, "PBEsol": 5.66, "LDA": 5.77, "HSE06": 5.87}, "gap_eV": {"r²SCAN+rVV10": 2.12, "r²SCAN": 2.12, "PBEsol": 1.67, "LDA": 1.85, "HSE06": 2.86}, "lattice_constants_A": {"r²SCAN+rVV10": [3.338, 5.186], "r²SCAN": [3.342, 5.211], "PBEsol": [3.341, 5.196], "LDA": [3.312, 5.141], "HSE06": [3.347, 5.194]}, "what_explains_them_in_r²SCAN+rVV10": {"c_over_a": 1.554, "mean_u": 0.3891, "least_and_most_buckling_of_a_column_A": [0.45, 0.68], "volume_per_cation_site_A3": 25.02, "density_g_per_cm3": 6.609, "by_element": {"Ga": {"coordination": 3.9, "bond_A": 1.959, "bader_charge_e": 1.64, "born_charge_11_33_e": [2.72, 2.82], "shift_against_N_pm_per_MV_per_cm": 0.3, "shift_against_N_pm_per_percent_of_strain": 0.97}, "Mg": {"coordination": 3.9, "bond_A": 2.074, "bader_charge_e": 1.7, "born_charge_11_33_e": [1.91, 2.03], "shift_against_N_pm_per_MV_per_cm": 0.31, "shift_against_N_pm_per_percent_of_strain": 1.46}, "Hf": {"coordination": 3.9, "bond_A": 2.047, "bader_charge_e": 2.32, "born_charge_11_33_e": [3.49, 4.0], "shift_against_N_pm_per_MV_per_cm": 0.49, "shift_against_N_pm_per_percent_of_strain": 2.78}, "N": {"coordination": 3.9, "bond_A": 2.006, "bader_charge_e": -1.82, "born_charge_11_33_e": [-2.71, -2.92]}}, "largest_shear_stress_that_the_held_shape_leaves_GPa": 0.8, "effective_polar_frequency_11_33_per_cm": [528, 431], "ions'_part_of_the_permittivity_33": {"linear": 7.97, "between fields of ±1 MV/cm": 7.98}, "with_the_ions_clamped": {"e33_C_per_m2": -0.69, "C33_GPa": 359}, "ions'_part_of_e33_C_per_m2": {"linear": 3.21, "between strains of ±0.5%": 3.21}}}}, "changes": {"from": "GaN, stress-free", "the wurtzite phase's static permittivity along c": {"r²SCAN+rVV10": 3.22, "r²SCAN": 2.82, "PBEsol": 3.26, "LDA": 3.74, "HSE06": 3.4, "methods_agree_on_the_sign": "yes"}, "the wurtzite phase's e33, in C/m²": {"r²SCAN+rVV10": 1.74, "r²SCAN": 1.58, "PBEsol": 1.72, "LDA": 1.87, "HSE06": 1.74, "methods_agree_on_the_sign": "yes"}, "the wurtzite phase's d33 with its plane clamped, in pm/V": {"r²SCAN+rVV10": 12.42, "r²SCAN": 11.02, "PBEsol": 13.21, "LDA": 13.91, "HSE06": 12.56, "methods_agree_on_the_sign": "yes"}, "the wurtzite phase's thickness coupling kt², in %": {"r²SCAN+rVV10": 21.4, "r²SCAN": 18.6, "PBEsol": 21.2, "LDA": 23.3, "HSE06": 21.5, "methods_agree_on_the_sign": "yes"}, "the wurtzite phase's C33, in GPa": {"r²SCAN+rVV10": -228, "r²SCAN": -219, "PBEsol": -219, "LDA": -240, "HSE06": -227, "methods_agree_on_the_sign": "yes"}}, "r²SCAN+rVV10_structure_of_the_wurtzite_phase": {"cell_A": [[10.013, 0.0, 0.0], [0.0, 11.562, 0.0], [0.0, 0.0, 10.373]], "fractional_positions": {"Ga": "0.9956 0.0046 0.0048; 0.1684 0.2431 0.0023; 0.0001 0.0092 0.5020; 0.1600 0.2488 0.5034; 0.0026 0.1722 0.7524; 0.1670 0.4080 0.7493; 0.9949 0.6655 0.2550; 0.9965 0.4938 0.5121; 0.9962 0.6609 0.7453; 0.3275 0.1683 0.2552; 0.5015 0.4098 0.2549; 0.5004 0.2455 0.5138; 0.5021 0.9276 0.2530; 0.4953 0.9348 0.7547; 0.8369 0.2435 0.9929; 0.6700 0.0017 0.5037; 0.8387 0.2443 0.5098; 0.6678 0.1704 0.7504; 0.8288 0.4117 0.7491; 0.6635 0.4937 0.9943; 0.8397 0.9184 0.2566; 0.6719 0.4931 0.5103; 0.8334 0.7494 0.5015; 0.6780 0.6571 0.7565", "Mg": "0.0070 0.1623 0.2471; 0.1677 0.4076 0.2473; 0.1617 0.9284 0.2486; 0.1701 0.9272 0.7496; 0.3316 0.0077 0.0044; 0.3324 0.0077 0.4922; 0.3310 0.1626 0.7410; 0.5001 0.4174 0.7471; 0.3324 0.4929 0.0040; 0.3230 0.6596 0.7563; 0.6744 0.9989 0.9979; 0.8359 0.7562 0.9993", "Hf": "0.9986 0.4961 0.9872; 0.1542 0.7595 0.9963; 0.1571 0.7553 0.5028; 0.4980 0.2515 0.9874; 0.5044 0.7547 0.9730; 0.3343 0.6699 0.2356; 0.3300 0.4912 0.4919; 0.5059 0.7557 0.5200; 0.6687 0.1613 0.2484; 0.8368 0.4135 0.2513; 0.6697 0.6682 0.2446; 0.8379 0.9190 0.7434", "N": "0.9863 0.9974 0.1893; 0.1740 0.2439 0.1865; 0.9964 0.1694 0.4456; 0.1523 0.4162 0.4466; 0.9968 0.0143 0.6894; 0.1565 0.2531 0.6889; 0.9998 0.1686 0.9420; 0.1641 0.4080 0.9394; 0.9970 0.5062 0.1863; 0.1546 0.7445 0.1985; 0.9885 0.6581 0.4446; 0.1512 0.9187 0.4488; 0.9959 0.4952 0.7013; 0.1528 0.7474 0.6966; 0.9954 0.6640 0.9328; 0.1572 0.9253 0.9514; 0.3441 0.0056 0.2086; 0.5002 0.2518 0.1922; 0.3330 0.1861 0.4433; 0.5145 0.4113 0.4449; 0.3415 0.9927 0.6851; 0.5103 0.2476 0.6969; 0.3281 0.1744 0.9398; 0.5042 0.4217 0.9458; 0.3446 0.4994 0.2146; 0.5060 0.7595 0.1826; 0.3378 0.6724 0.4419; 0.5168 0.9140 0.4423; 0.3220 0.4944 0.6836; 0.5115 0.7472 0.7181; 0.3259 0.6701 0.9639; 0.5032 0.9226 0.9390; 0.6718 0.9917 0.2004; 0.8323 0.2508 0.1850; 0.6705 0.1660 0.4468; 0.8338 0.4129 0.4496; 0.6653 0.0063 0.6919; 0.8332 0.2508 0.6961; 0.6751 0.1691 0.9421; 0.8253 0.4091 0.9425; 0.6646 0.4953 0.1914; 0.8386 0.7512 0.2020; 0.6684 0.6623 0.4451; 0.8339 0.9149 0.4516; 0.6764 0.5017 0.6930; 0.8336 0.7411 0.6894; 0.6756 0.6555 0.9475; 0.8427 0.9203 0.9334"}}, "run_times": ["one phase's search with PET-MAD, and its r²SCAN+rVV10 relaxations in our DFT code, 2 runs (96 atoms): 195 to 332 s each on 8 vCPUs (AMD EPYC).", "r²SCAN+rVV10 relaxations and responses to fields and strains, for 1 phase, in our DFT code (96 atoms): 139 s on one H200.", "the phases relaxed again in r²SCAN, in our DFT code, with steps from PET-MAD (96 atoms): 96 s on 8 vCPUs (Intel Xeon).", "r²SCAN relaxations and responses to fields and strains, for 1 phase, in our DFT code (96 atoms): 108 s on one H200.", "the phases relaxed again in PBEsol, in our DFT code, with steps from PET-MAD (96 atoms): 54 s on 8 vCPUs (AMD EPYC).", "PBEsol relaxations and responses to fields and strains, for 1 phase, in our DFT code (96 atoms): 100 s on one H200.", "the phases relaxed again in LDA, in our DFT code, with steps from PET-MAD (96 atoms): 64 s on 8 vCPUs (AMD EPYC).", "LDA relaxations and responses to fields and strains, for 1 phase, in our DFT code (96 atoms): 84 s on one H200.", "HSE06 relaxations and responses to fields and strains, for 1 phase, in our DFT code (96 atoms): 264 s on one H200."]}